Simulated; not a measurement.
{"formula": "CdHfBr6", "space_group": "P-31c", "property": "relaxed structure and formation energy", "method": {"name": "r²SCAN+rVV10", "program": "dft", "known_error": "On layered crystals in our tests, it missed measured formation enthalpies by 0.08 eV per atom and volumes by 1.9% on average. Its competing phases and elements may have used any of our builds. Put on one zero, their energies agreed within 0.13 meV per atom in nine of ten, but about one magnetic run in fifty ended in another state."}, "notes": ["The values with spin–orbit coupling rest on a further run, with no atom moved. All the others leave it out.", "The hull is built from a list of measured and predicted phases of these elements, in the same method. Most of those were relaxed by a learned potential and then loosely by DFT, which in a few left the potential's cell as it was.", "In our tests the cohesive energies of 22 transition metals missed by 0.4 eV per atom on average, and a compound carries its elements' errors in proportion.", "Through its 6 Br, Cd shares edges with 3 Hf. Through its 6 Br, Hf shares edges with 3 Cd.", "The formation energy is relative to hcp Cd, hcp Hf and solid Br₂.", "Our list of phases has no other structure of this formula, so none was compared.", "The gap of a halide in r²SCAN+rVV10 is typically 25 to 35% too narrow, by our tests.", "With spin–orbit coupling a gap in r²SCAN+rVV10 is usually too narrow, so it needn't be nearer the real one than the gap without."], "values": {"formation_energy_eV_per_atom": -1.375, "energy_above_hull_meV_per_atom": 0, "cohesive_energy_eV_per_atom": 3.49, "band_gap_eV": 3.29, "gap_is_direct": false, "least_direct_gap_eV": 3.3, "density_g_per_cm3": 5.2, "volume_Å3_per_atom": 30.76, "magnetic_order": "none", "formation_energy_with_spin_orbit_eV_per_atom": -1.371, "band_gap_with_spin_orbit_eV": 3.16, "least_direct_gap_with_spin_orbit_eV": 3.16, "dimensions_of_bonding": 2, "is_polar": false, "nearest_neighbours_Å": {"Hf–Br": 2.62, "Cd–Br": 2.77}, "neighbours": {"Cd": "6 Br at 2.77 Å [CdBr₆ octahedron, angles 84 to 92°]", "Hf": "6 Br at 2.62 Å [HfBr₆ octahedron]", "Br": "1 Hf at 2.62 Å and 1 Cd at 2.77 Å (Hf–Br–Cd 93°)"}, "shortest_distances_of_other_pairs_Å": {"Cd–Hf": 3.9}, "lowest_mixture_of_other_formulas": [{"formula": "HfBr4", "space_group": "P2/c", "share_of_atoms": 0.625, "formation_energy_eV_per_atom": -1.57, "structure_is_by_analogy": true}, {"formula": "CdBr2", "space_group": "P6_3mc", "share_of_atoms": 0.375, "formation_energy_eV_per_atom": -1.048, "structure_is_from": "the Materials Project"}], "energy_above_that_mixture_meV_per_atom": -1}, "structure": {"cell": {"a": 6.757, "c": 12.451}, "sites": [["Cd", "2a", 0, 0, 0.25], ["Hf", "2c", "1/3", "2/3", 0.25], ["Br", "12i", 0.0222, 0.3509, 0.1264]], "relaxed_in": "r²SCAN+rVV10", "before_relaxation": {"source": "a calculated one, made by putting other elements into a structure from the Materials Project or the Crystallography Open Database and relaxing it with the learned potential PET-OMat", "space_group": "P-31c", "cell": {"a": 6.99, "c": 14.654}, "sites": [["Cd", "2a", 0, 0, 0.25], ["Hf", "2c", "1/3", "2/3", 0.25], ["Br", "12i", 0.0381, 0.3538, 0.144]]}}, "notes_on_the_results": {"notes": ["DFT reaches this structure both by itself and after a learned potential has taken the relaxation's first steps. No distortion of lower symmetry was looked for, except any that an order of spins or orbitals brings, so the crystal may be unstable against one.", "The strongest bonds, judged by their lengths, form layers, and the shortest contact between those is Br–Br at 3.83 Å.", "No moments survive from a start with parallel spins.", "The band gap is indirect, from a point near k = (0.67, −0.33, 0.17) to Γ. The least direct gap lies at Γ. Here k is in the reciprocal axes of the conventional cell."]}, "run_times": {"relaxation_and_ground_state": ["r²SCAN+rVV10 single point, 3 runs (16 atoms): from 13 s (18 k-points) to 27 s (32 k-points, spin-polarised) on 4 vCPUs (Intel Xeon), summing to 62 s.", "r²SCAN+rVV10 relaxation, 2 runs (16 atoms): 13 s (75 k-points, 2 steps) and 16 s (32 k-points, 7 steps) on 16 vCPUs (Intel Xeon).", "r²SCAN+rVV10 relaxation, 2 runs (16 atoms): 13 s (18 k-points, 2 steps) and 30 s (12 k-points, 7 steps) on 4 vCPUs (Intel Xeon).", "r²SCAN+rVV10 single point with band energies, 2 runs (16 atoms, 32 k-points): 8 s (bands at 25 k-points) and 14 s (bands at 39 k-points) on 16 vCPUs (Intel Xeon).", "r²SCAN+rVV10+SOC single point with band energies, 2 runs (16 atoms, 18 k-points): 11 s (with a search for the band edges over many further k-points) and 12 s (bands at 6 k-points) on 16 vCPUs (Intel Xeon).", "Together these used 27 vCPU-minutes."]}}